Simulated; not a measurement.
{"step": "SiHOC(CH3)(CHC(CH3)(O))* → SiOC(CH3)(CHC(CH3)(O))* + H*", "face": "Rh(111)", "about": "Part of a network of reactions for the thermal atomic layer deposition of Rh on itself. The slab was cut from the crystal at rev-vdW-DF2's lattice (a = 3.811 Å), and is 6.6 Å thick, with its lowest 50% of atoms held. In rev-vdW-DF2's tests of this slab with Cl, CO and an adatom, a finer k-mesh than the energies' moved an energy of adsorption by up to 0.01 eV (0.6%), a wider cell (where the site was the same) by 0.04 eV (2.1%), and more held layers by 0.06 eV (3.0%), where the percentages are of those energies' mean size. The clean slab has no moment in rev-vdW-DF2, but r²SCAN+rVV10 has a magnetic state that is 3 meV an atom lower, which isn't used.", "method": "Plane-wave PAW DFT in our DFT code. rev-vdW-DF2 made the structures and vibrations, from starts that learned potentials proposed, and r²SCAN+rVV10, optB88-vdW and RPBE are single points on those structures. optB88-vdW is close kin to rev-vdW-DF2, so their agreement shows little, and RPBE has no dispersion, so it binds large fragments too weakly. A star marks what is adsorbed. Each fragment is alone in its cell on a clean face, where a film that grows is crowded and rough. Energies are electronic, with no zero-point energy unless they say so. The slab is Rh64, with its lowest 32 atoms held, in a cell of 1.01 nm² by 25 Å, with a dipole correction. Its k-mesh is 2×2 shifted for structures and 3×3 shifted for energies, which are extrapolated from a Gaussian smearing of 0.2 eV. Each energy had a search for lower electronic states. rev-vdW-DF2's also tested for a magnet, and the other methods have spin only where it found one. Wavenumbers are with the slab held still, so by the reduced mass the stretch of a bond to one of its atoms is too low, by up to about half where that atom is much the lighter. Reactants and products are each at their lowest found, and apart, from runs that aren't among those timed here. Atoms count as bonded within 1.22 times the sum of their covalent radii plus 0.1 Å, and hollows of different stacking aren't told apart.", "search": "The learned potential PET-MAD began 18 scans and 40 guesses with the bonds half made, and refined the lowest, which it also tried at 24 other places. Another learned potential climbed from 32 copies of the lowest tops. DFT tried 2 of the lowest paths, and a lower one may exist. Moves between sites and conformers are taken to be faster than the step. One calculator jumped between all these structures, which is the likely cause of any warning on its trajectory's energy.", "known_errors": ["Against 15 barriers of small molecules on Ru, Rh, Ir and NiAl, derived from measurements (three are those of functionals that match molecular beams, one of them RPBE), the mean absolute error was 0.41 eV (46% of the mean size) in rev-vdW-DF2, 0.50 (55%) in r²SCAN+rVV10, 0.35 (39%) in optB88-vdW and 0.16 (18%) in RPBE. On average rev-vdW-DF2 put the 7 from the gas 0.56 eV (77%) too low, the 5 splittings on the surface 0.29 eV (31%) too low and the 3 recombinations 0.28 eV (22%) too high. In rev-vdW-DF2, 29 differences between them of over 0.2 eV (0.87 on average) were 58% off, and 86% had the right sign. So rev-vdW-DF2 missed our pass mark (0.2 eV and 25%, with differences under 50% off and 85% right in sign). RPBE met it. Trends between faces are barely tested. No measured case had a halogen, a precursor or a large ligand, or was on Mo or a silicide.", "A random 162 steps were searched again on PET-MAD alone, about three times as hard and from another seed. In rev-vdW-DF2 its top was over 0.1 eV lower (about 14% of a typical barrier) in 24, and that much higher in 11. Only 10 of the lower ones were converged saddles that lead to the products, and those were at most 0.5 eV lower.", "As a test of the program alone, VASP made r²SCAN+rVV10 single points on the same structures for 1099 steps of smaller fragments without spin. Its barriers differed from our DFT code's by a mean 0.004 eV (0.6% of their mean size), and by at most 0.03."], "outcome": "The top is a saddle that was converged on DFT's forces, with a negative curvature along its mode. DFT relaxations from its two sides gave the structures before and after it. Those could stop at 0.05 eV/Å, so either may be a shelf and no true minimum.", "top_above_the_reactants_eV": {"rev-vdW-DF2": 0.23, "r²SCAN+rVV10": 0.17, "optB88-vdW": 0.28, "RPBE": 0.17, "range": "0.11 eV, 52% of their mean size (0.11 eV without RPBE)"}, "reaction_energy_eV": {"rev-vdW-DF2": -0.11, "r²SCAN+rVV10": -0.14, "optB88-vdW": -0.03, "RPBE": -0.11, "range": "0.11 eV, of values near zero (0.11 eV without RPBE)", "signs": "too near zero to tell"}, "rates": {"about": "By transition-state theory, at kT/h over the highest in free energy of the top and the two sides, with no tunnelling, diffusion or count of equivalent paths. Where two fragments meet, a constant is per site, and is to be multiplied by both coverages. The adsorbate's atoms vibrate harmonically on a rigid slab, with imaginary modes and those under 50 cm⁻¹ raised to that, which understates the entropy of what is loosely bound.", "°C": [200, 300, 400], "forward": {"rev-vdW-DF2_zero_point_change_to_the_top_eV": -0.08, "rev-vdW-DF2_prefactor_over_the_top_at_300_°C_per_s": "1.0e+13", "log10_rate_constant_per_s": {"rev-vdW-DF2": [11.4, 11.7, 12.0], "r²SCAN+rVV10": [12.0, 12.2, 12.4], "optB88-vdW": [10.8, 11.3, 11.6], "RPBE": [12.0, 12.3, 12.4], "range": [1.2, 1.0, 0.8], "range_without_RPBE": [1.2, 0.9, 0.8]}}, "backward": {"rev-vdW-DF2_zero_point_change_to_the_top_eV": -0.03, "rev-vdW-DF2_prefactor_over_the_top_at_300_°C_per_s": "1.0e+13", "log10_rate_constant_per_s": {"rev-vdW-DF2": [9.7, 10.3, 10.7], "r²SCAN+rVV10": [9.9, 10.5, 10.9], "optB88-vdW": [9.9, 10.5, 10.9], "RPBE": [10.4, 10.9, 11.2], "range": [0.7, 0.6, 0.5], "range_without_RPBE": [0.2, 0.2, 0.2]}}}, "in_rev-vdW-DF2": {"apart": {"SiHOC(CH3)(CHC(CH3)(O))*": "C to 1 Rh (×2); O to 2 Rh; C to 2 Rh; Si to 4 Rh", "SiOC(CH3)(CHC(CH3)(O))*": "C to 1 Rh (×3); O to 1 Rh; Si to 4 Rh", "H*": "H to 3 Rh"}, "along_the_path": {"before": {"eV_against_the_top_on_the_structures_mesh": 0.0, "parting_Si15–H16_Å": 1.78, "bonded": "C to 1 Rh (×3); O to 1 Rh; Si to 4 Rh; H to 1 Rh"}, "top": {"eV_against_the_top_on_the_structures_mesh": 0.0, "parting_Si15–H16_Å": 1.96, "bonded": "C to 1 Rh (×3); O to 1 Rh; Si to 4 Rh; H to 1 Rh"}, "after": {"eV_against_the_top_on_the_structures_mesh": -0.39, "parting_Si15–H16_Å": 3.58, "bonded": "C to 1 Rh (×3); O to 1 Rh; Si to 4 Rh; H to 3 Rh"}}, "at_the_top": {"bonds_to_the_slab_Å": {"C5–Rh(s)": [2.19], "O6–Rh(s)": [2.06], "C7–Rh(s)": [2.18], "C9–Rh(s)": [2.23], "Si15–Rh(s)": [2.24, 2.25, 2.4, 2.91], "H16–Rh(s)": [1.65]}, "own_bonds_Å": {"C1–C5": 1.52, "C5–O6": 1.34, "C5–C7": 1.49, "C7–C9": 1.44, "C9–C10": 1.5, "C9–O14": 1.44, "O14–Si15": 1.68}, "bader_charge_e": 0.48, "bader_charges_e": {"C1": 0.02, "C5": 0.57, "O6": -0.99, "C7": -0.08, "C9": 0.37, "C10": 0.02, "O14": -1.29, "Si15": 1.83}, "work_function_eV": {"clean": 5.43, "with_it": 4.73}, "d_band_centre_of_the_bonded_atoms_when_clean_eV": -1.77, "largest_move_of_a_slab_atom_Å": 0.27, "wavenumbers_cm-1": "280i 93 100 113 160 174 190 219 222 237 282 288 295 326 339 366 413 436 478 548 570 750 787 825 888 920 960 974 996 1052 1121 1198 1257 1336 1342 1351 1406 1407 1415 1421 1648 2905 2906 2954 2982 2999 3019 3055", "structure_Å": "C1 0.00 0.00 3.06; H2 -1.03 0.39 3.03; H3 0.38 0.09 4.09; H4 -0.01 -1.06 2.78; C5 0.92 0.78 2.14; O6 2.14 0.23 1.98; C7 0.79 2.26 2.20; H8 -0.22 2.62 2.44; C9 1.85 3.20 2.45; C10 3.21 2.85 3.00; H11 3.15 2.93 4.10; H12 3.96 3.58 2.66; H13 3.51 1.84 2.73; O14 1.46 4.50 2.92; Si15 1.50 5.53 1.60; H16 1.44 7.47 1.92; Rh(s) 0.15 0.56 0.10; Rh(s) 2.86 0.53 0.08; Rh(s) 1.53 2.94 0.26; Rh(s) 1.51 7.52 0.27; Rh(s) 3.00 5.18 -0.03; Rh(s) 0.02 5.18 -0.04"}}, "run_times": ["a search for a fragment's poses with the learned potential PET-MAD (80 atoms): 376 s on 16 vCPUs (AMD EPYC).", "a search for a step's saddles with the learned potential PET-MAD (80 atoms): 593 s on 16 vCPUs (AMD EPYC).", "rev-vdW-DF2 search for a saddle and its ends in our DFT code, with the learned potential PET-MAD choosing the steps (80 atoms): 528 s on 16 vCPUs (AMD EPYC).", "rev-vdW-DF2 relaxation of a slab in our DFT code (64 atoms): 27 s on 16 vCPUs (AMD EPYC).", "rev-vdW-DF2 single point on a slab in our DFT code, with a search for lower electronic states, 3 runs (64 to 80 atoms): 18 to 288 s each on 16 vCPUs (AMD EPYC).", "r²SCAN+rVV10 single point on a slab in our DFT code, with a search for lower electronic states, 2 runs (64 to 80 atoms): 101 to 174 s each on 16 vCPUs (AMD EPYC).", "optB88-vdW single point on a slab in our DFT code, with a search for lower electronic states, 2 runs (64 to 80 atoms): 40 to 92 s each on 16 vCPUs (AMD EPYC).", "RPBE single point on a slab in our DFT code, with a search for lower electronic states, 2 runs (64 to 80 atoms): 29 to 42 s each on 16 vCPUs (AMD EPYC).", "searches for saddles and their ends with a learned potential, and not DFT (80 atoms): 25 s on one shared H100.", "rev-vdW-DF2 force constants of an adsorbate by finite differences in our DFT code, 3 runs (80 atoms): 424 to 502 s each on 16 vCPUs (AMD EPYC)."]}